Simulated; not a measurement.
{"formula": "BaPt4Ge4", "space_group": "I4/m", "property": "orbital make-up of the electronic states", "method": {"name": "r²SCAN, with Löwdin's projections of the states", "program": "our DFT code", "known_error": "In our tests on 61 crystals, our DFT code and VASP agreed within 0.05 eV on a centre and 1 point on a share nine times in ten, but another choice of orbitals often changes a share by 10 to 60% of itself, and typically moves a centre by 0.1 eV, or by 0.3 for an early metal's d and 0.7 for a metal's p."}, "notes": ["Our DFT code projects the states on free atoms' orbitals, made orthogonal by Löwdin's method, and our own script averages over energy, so counts and shares are approximate.", "A shell's centre is the mean energy of the middle 80% of its filled states, over all its element's atoms, and its marks are the means around their 10% and 90% points. Its count includes its share of the bonds, so a formally empty shell has one too.", "Energies are from the Fermi level, and states are counted down to −12 eV, or −17 for Ba 5p, Ge 4s and Ge 4p. A shell may have gaps between its marks, so its centre is a mean and needn't be a level. Weight in a distant band can pull a mark far out, and the centre too.", "Densities of states are of both spins, and are converged to about 5%, except beside narrow peaks and in dips. Those at the Fermi level are averaged over about 0.1 eV, so beside a steep edge they take in its tail.", "The rest of the states lies in shells that aren't named, such as most elements' outer s, or in no orbital, as between the atoms. Most metals' empty p shells aren't projected on, so their neighbours' counts and shares take in part of that weight.", "The empty d shell of Ba is projected on for the shares, and not for the counts.", "The d shell of Ba is wide enough to take in part of the neighbours' states, so its weight at the Fermi level can be too high.", "These states are calculated without spin–orbit coupling, which would split Ba 5p and Pt 5d."], "structure": {"cell": {"a": 8.743, "c": 4.762}, "sites": [["Ba", "2a", 0, 0, 0], ["Pt", "8h", 0.1899, 0.3385, 0], ["Ge", "8h", 0.127, 0.614, 0]], "relaxed_in": "r²SCAN", "starting_structure": "a calculated one, made by putting other elements into a structure from the Materials Project or the Crystallography Open Database and relaxing it with the learned potential PET-OMat"}, "values": {"filled_shells": {"Ba 5p": {"electrons_per_atom": 6.0, "centre_eV": -14.23, "lower_mark_eV": -14.3, "upper_mark_eV": -13.7}, "Pt 5d": {"electrons_per_atom": 9.0, "centre_eV": -4.09, "lower_mark_eV": -6.2, "upper_mark_eV": -2.5}, "Ge 4s": {"electrons_per_atom": 1.5, "centre_eV": -9.54, "lower_mark_eV": -12.1, "upper_mark_eV": -3.2}, "Ge 4p": {"electrons_per_atom": 2.8, "centre_eV": -4.46, "lower_mark_eV": -8.4, "upper_mark_eV": -1.2}}, "states_at_the_fermi_level_per_eV_per_atom": 0.29, "mean_states_per_eV_per_atom_in_ranges_from_the_fermi_level": {"−1.5 to 0 eV": 0.21, "−0.3 to 0 eV": 0.21, "0 to 0.3 eV": 0.48, "0 to 1.5 eV": 0.37}, "shares_at_the_fermi_level_percent": {"Ge 4p": 29, "Pt 5d": 26, "Ba 5d": 19, "Ge 4s": 15, "the rest": 12}, "states_at_the_fermi_level_per_eV_per_atom_of_its_element": {"Ba 5d": 0.49, "Pt 5d": 0.17, "Ge 4s": 0.099, "Ge 4p": 0.19}}, "ground_state": {"method": "r²SCAN", "program": "our DFT code", "energy_above_hull_meV_per_atom": 23, "magnetic_order": "none"}, "notes_on_the_results": {"notes": ["Within 1.5 eV of the Fermi level the density of states, per eV and atom and averaged over about 0.1 eV, is highest (0.58) at +0.30 eV. It stays above half of that from −0.03 to +0.93 eV. Within 1.5 eV of the Fermi level it is lowest (0.15) at −1.30 eV.", "The remaining notes are on the crystal's structure and ground state.", "The crystal's relaxation began in space group I4 with 9 atoms in the primitive cell, and ended within 0.03 Å of the higher symmetry of space group I4/m."]}, "run_times": {"this_property": ["Our DFT code, r²SCAN single point with density of states, 2 runs (9 atoms, 9×9×9 k-mesh, 16×16×16 k-mesh for the density of states): 86 s each on 16 vCPUs (AMD EPYC).", "Of these, the runs added for the analysis of the shells (methods run: r²SCAN) used 23 vCPU-minutes.", "Of these, the runs added for the analysis of the Fermi level (methods run: r²SCAN) used 23 vCPU-minutes.", "A calculation may also rest on runs that weren't added for it."]}}